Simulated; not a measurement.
{"material": "amorphous SiO₂/largely crystalline HfO₂ with an oxide layer of 75% Ti and 25% Tb", "family": "dipole layers between amorphous silica and largely crystalline hafnia", "design": {"dopant": "Tb", "codopant": "Ti", "share": 75}, "added_cations_1e14_per_cm2": {"Tb": 1.81, "Ti": 5.44}, "method": "Learned potentials made this structure. NEP89 quenched the two films, and PET-MAD relaxed them, and then, with every mass set to 25 u, melted the middle of the stack at 5000 K, held it at 3200 K for 4.5 ps, cooled it to 1400 K in 9 ps and then to 100 K, and relaxed it. r²SCAN in our DFT code at 500 eV (PAW, Γ point, dipole correction) then relaxed it for up to 12 steps, towards 0.12 eV/Å. Atoms tagged 0 stayed where the potentials put them, and those tagged 2 moved as one body. The undoped stacks' and crystalline oxides' values were calculated beforehand in our DFT code, with the same PAW files. A threshold shift is the vacuum step of a blank, which is the same stack with a layer of HfO₂, less this stack's. The learned potential is poor for open 4f shells, so it melted Y in place of Tb, and only the DFT relaxation tells the two apart. There Tb is trivalent, with its 4f electrons held in the core, so their levels are left out of the gap.", "check_against_measurements": "This method missed its check: for six elements, differences between mean shifts were 0.32 V off, where 0.25 was allowed and predicting no change gives 0.44. That supports a large change's direction, and not its size. The other quantities are unchecked. No measured shift was compared for Tb. Measured with Ti alone, in other stacks: about +0.25 V for 1 nm of its oxide (Maeng et al., Applied Physics Letters 96, 082905, 2010).", "limits": "There is no silicon channel, gate metal or fixed charge, and the layer was put at the interface by hand. The potentials have no explicit long-range electrostatics. PET-MAD's energies favour large dipoles more than r²SCAN's do, so it probably exaggerates differences between layers. The slab's free faces can set its gap. The melt's height is fixed by an assumed volume for each oxide, which the added thickness mostly repeats.", "note": "This is one small glass. Its step scatters from glass to glass by 0.6 to 1.2 V, depending on the layer, so only the mean of many is a prediction. A state's shares are as our DFT code divides it among the atoms, and another division would give other shares.", "caution": "Some of these results are doubtful; see the notes after them.", "zero_of_the_shifts": "The blank only adds HfO₂ to HfO₂, which should shift nothing, yet its vacuum step lies 0.26 ± 0.05 V from that of the stack with no layer, for an unknown cause. So the zero of these shifts is unsure by about that much, and those from the blank were mostly more negative than the measured ones. This layer's mean shift is negative from the blank and positive from the stack with no layer, so the calculation doesn't show which way it moves a threshold.", "threshold_shift_of_all_cells_V": {"mean": -0.127, "standard_error": 0.06, "cells": 128, "mean_from_the_stack_with_no_layer": 0.138}, "r2SCAN": {"vacuum_step_hafnia_less_silica_eV": -1.503, "slab_gap_eV": 3.662, "highest_filled_state_shares": {"O": 0.94, "Si": 0.01, "Hf": 0.02, "Ti": 0.02, "Tb": 0.01}, "lowest_empty_state_shares": {"O": 0.19, "Si": 0.01, "Hf": 0.02, "Ti": 0.77, "Tb": 0.0}, "threshold_shift_V": -0.174, "largest_force_left_eV_per_angstrom": 0.075, "dopants": {"Tb": {"effective_coordination_number": 4.76, "oxygen_bond_angstrom": 2.252, "share_of_its_oxygens_on_Si": 0.3, "share_of_its_oxygens_on_Hf": 0.3}, "Ti": {"effective_coordination_number": 4.25, "oxygen_bond_angstrom": 1.853, "share_of_its_oxygens_on_Si": 0.18, "share_of_its_oxygens_on_Hf": 0.59}}, "Si_O_Si_bridges": 43, "oxygens_on_one_Si": 10, "O_O_bonds": 0}, "structure_from_the_learned_potentials": {"cell_angstrom": [10.5, 10.5, 29.0], "elements": "O O O O Si O O Si Si Si O O Si O O O O Si Si O O O O O Si Si O Si O O O O O Si Si Si O Si Si Si Si O O O O O O Si O O O O O O O O O O Si Si Si O O Si O O Si O O O Si O O O Hf O O Hf O O O Hf O O Hf O Hf Hf O O O O Hf Hf Hf O O O Hf Hf O O O O O O O Hf Hf Hf Hf O O Hf Hf O O O O Hf O O Hf Hf O Hf O Hf O O O Hf O O O O O O Hf O O O O O O O Ti O O O O O Ti O Tb Tb O Ti O Ti Ti O O O O Ti O", "tags": "01001011111001110110111010011010100000000111001001101010000100000110111021211212122221222112111221122222221111111222111112112112121212122222121111111111111111111111111", "positions_angstrom": [[6.782, 2.084, 7.488], [7.285, 6.136, 10.073], [2.41, 1.189, 8.286], [6.141, 0.869, 5.249], [1.828, 5.193, 12.027], [6.708, 7.78, 6.517], [5.816, 6.828, 12.187], [9.872, 0.578, 11.915], [10.383, 5.26, 9.829], [7.398, 9.313, 12.263], [9.93, 2.125, 12.49], [4.824, 8.987, 5.37], [7.979, 6.825, 6.935], [5.712, 8.709, 16.288], [4.713, 5.999, 9.988], [1.372, 5.135, 10.454], [10.348, 5.186, 8.17], [2.586, 0.402, 9.688], [8.376, 7.313, 9.88], [9.706, 1.882, 7.891], [2.178, 1.631, 10.731], [7.135, 8.561, 13.704], [3.023, 3.995, 12.084], [5.014, 4.557, 7.685], [5.248, 0.615, 11.0], [10.426, 5.354, 6.555], [1.465, 5.712, 6.103], [9.777, 3.739, 12.338], [1.961, 9.43, 9.428], [2.702, 5.34, 8.381], [9.54, 4.153, 10.746], [10.083, 3.88, 5.998], [8.469, 10.482, 12.526], [9.359, 0.531, 8.725], [7.016, 2.098, 5.875], [4.957, 0.007, 5.977], [5.346, 5.989, 5.427], [6.513, 0.741, 8.345], [1.21, 9.049, 8.009], [5.143, 7.518, 6.037], [9.977, 2.309, 6.344], [7.929, 8.498, 10.92], [0.542, 10.077, 12.37], [7.269, 6.527, 15.195], [9.336, 6.486, 6.06], [7.905, 10.429, 8.364], [4.028, 10.419, 10.234], [2.366, 6.455, 7.254], [0.948, 1.643, 6.009], [5.97, 10.05, 11.937], [6.221, 1.183, 9.858], [7.331, 5.355, 7.124], [4.295, 2.545, 14.258], [8.602, 1.874, 5.535], [3.847, 3.446, 9.673], [1.222, 7.476, 7.799], [6.362, 3.542, 5.475], [3.753, 7.246, 6.9], [2.174, 0.802, 6.689], [5.996, 5.793, 10.967], [5.979, 4.816, 6.405], [10.334, 9.829, 8.284], [5.356, 10.391, 7.574], [4.13, 4.898, 9.002], [1.809, 9.721, 6.661], [2.205, 6.651, 12.499], [3.276, 2.798, 11.02], [3.577, 0.885, 5.869], [9.63, 0.769, 10.297], [4.56, 1.957, 11.702], [0.456, 8.251, 16.514], [8.545, 7.534, 8.255], [7.709, 5.62, 21.925], [2.85, 1.858, 16.343], [2.457, 6.74, 22.222], [2.446, 7.143, 20.17], [6.776, 2.123, 13.231], [9.459, 1.488, 22.223], [5.582, 4.848, 14.137], [7.706, 8.147, 21.733], [3.186, 9.906, 16.268], [4.207, 4.156, 23.322], [4.199, 2.899, 21.739], [5.957, 8.112, 23.684], [2.456, 1.491, 22.223], [4.112, 10.461, 18.552], [5.959, 6.738, 22.216], [4.206, 9.405, 23.32], [2.46, 5.306, 23.751], [7.813, 1.753, 18.032], [7.724, 9.712, 17.856], [0.704, 8.146, 21.735], [7.667, 8.384, 19.571], [2.287, 0.462, 17.796], [4.098, 3.241, 19.666], [5.96, 5.304, 23.745], [0.705, 2.897, 21.74], [2.557, 1.759, 20.052], [5.993, 0.581, 18.346], [5.958, 1.488, 22.221], [9.458, 2.861, 23.693], [2.455, 8.113, 23.691], [5.957, 0.052, 23.748], [2.458, 0.054, 23.749], [4.207, 0.374, 21.929], [7.707, 2.896, 21.737], [3.823, 7.687, 17.936], [7.678, 8.706, 15.791], [7.714, 3.076, 19.602], [9.414, 0.458, 18.355], [3.994, 8.648, 19.646], [4.881, 2.439, 18.049], [7.63, 7.041, 18.04], [0.707, 9.402, 23.32], [7.708, 9.401, 23.318], [9.458, 0.051, 23.75], [2.411, 4.162, 19.186], [9.521, 9.462, 19.671], [5.864, 4.314, 19.932], [9.296, 5.772, 18.152], [9.428, 6.907, 20.031], [7.708, 0.372, 21.931], [0.871, 3.003, 19.628], [7.262, 1.56, 15.049], [9.456, 8.11, 23.688], [0.748, 8.114, 19.67], [0.446, 7.187, 17.82], [7.709, 4.154, 23.318], [6.139, 1.69, 20.09], [9.456, 5.304, 23.747], [5.992, 9.51, 19.727], [0.708, 4.153, 23.324], [7.596, 4.588, 18.235], [5.956, 2.864, 23.689], [5.919, 7.022, 20.034], [0.708, 0.37, 21.93], [0.709, 5.618, 21.931], [2.456, 2.863, 23.695], [9.459, 6.737, 22.218], [4.199, 8.148, 21.735], [9.386, 1.704, 20.073], [4.206, 5.622, 21.93], [4.2, 7.296, 14.611], [0.618, 4.497, 12.86], [7.161, 3.413, 15.776], [9.451, 5.075, 16.247], [8.13, 4.869, 15.094], [4.922, 5.284, 17.468], [9.513, 8.0, 15.876], [0.496, 9.756, 17.264], [5.623, 0.963, 15.958], [9.825, 6.727, 10.298], [3.985, 8.244, 16.25], [6.013, 4.278, 11.494], [1.946, 8.663, 13.313], [4.765, 3.543, 16.196], [0.601, 1.674, 18.119], [6.13, 5.7, 18.66], [9.764, 4.209, 19.338], [5.483, 3.324, 12.992], [3.794, 0.859, 15.049], [8.662, 4.292, 13.423], [3.317, 10.336, 13.703], [1.637, 8.041, 15.456], [2.067, 9.576, 19.427], [5.773, 6.721, 13.995], [8.408, 0.058, 15.469]]}, "structure_after_r2SCAN": {"cell_angstrom": [10.5, 10.5, 29.0], "elements": "O O O O Si O O Si Si Si O O Si O O O O Si Si O O O O O Si Si O Si O O O O O Si Si Si O Si Si Si Si O O O O O O Si O O O O O O O O O O Si Si Si O O Si O O Si O O O Si O O O Hf O O Hf O O O Hf O O Hf O Hf Hf O O O O Hf Hf Hf O O O Hf Hf O O O O O O O Hf Hf Hf Hf O O Hf Hf O O O O Hf O O Hf Hf O Hf O Hf O O O Hf O O O O O O Hf O O O O O O O Ti O O O O O Ti O Tb Tb O Ti O Ti Ti O O O O Ti O", "tags": "01001011111001110110111010011010100000000111001001101010000100000110111021211212122221222112111221122222221111111222111112112112121212122222121111111111111111111111111", "positions_angstrom": [[6.782, 2.084, 7.488], [7.303, 6.148, 10.02], [2.41, 1.189, 8.286], [6.141, 0.869, 5.249], [1.877, 5.203, 12.002], [6.708, 7.78, 6.517], [5.895, 6.86, 12.124], [9.932, 0.598, 11.886], [10.412, 5.256, 9.817], [7.468, 9.326, 12.222], [9.979, 2.129, 12.505], [4.824, 8.987, 5.37], [7.979, 6.825, 6.935], [5.93, 8.775, 16.204], [4.707, 6.033, 9.958], [1.4, 5.157, 10.44], [10.348, 5.186, 8.17], [2.601, 0.403, 9.69], [8.404, 7.313, 9.866], [9.706, 1.882, 7.891], [2.21, 1.638, 10.732], [7.269, 8.539, 13.644], [3.062, 4.008, 12.061], [5.014, 4.557, 7.685], [5.266, 0.606, 11.004], [10.426, 5.354, 6.555], [1.465, 5.712, 6.103], [9.841, 3.738, 12.297], [1.974, 9.433, 9.42], [2.702, 5.34, 8.381], [9.594, 4.123, 10.711], [10.083, 3.88, 5.998], [8.537, 10.495, 12.504], [9.359, 0.531, 8.725], [7.016, 2.098, 5.875], [4.957, 0.007, 5.977], [5.346, 5.989, 5.427], [6.513, 0.741, 8.345], [1.21, 9.049, 8.009], [5.143, 7.518, 6.037], [9.977, 2.309, 6.344], [7.982, 8.521, 10.881], [0.629, 10.115, 12.299], [7.453, 6.54, 15.136], [9.336, 6.486, 6.06], [7.905, 10.429, 8.364], [4.034, 10.401, 10.259], [2.366, 6.455, 7.254], [0.948, 1.643, 6.009], [6.031, 10.055, 11.927], [6.222, 1.18, 9.853], [7.331, 5.355, 7.124], [4.389, 2.625, 14.163], [8.602, 1.874, 5.535], [3.865, 3.445, 9.664], [1.222, 7.476, 7.799], [6.362, 3.542, 5.475], [3.753, 7.246, 6.9], [2.174, 0.802, 6.689], [6.011, 5.822, 10.905], [5.979, 4.816, 6.405], [10.334, 9.829, 8.284], [5.356, 10.391, 7.574], [4.13, 4.898, 9.002], [1.809, 9.721, 6.661], [2.273, 6.652, 12.478], [3.315, 2.799, 11.018], [3.577, 0.885, 5.869], [9.655, 0.804, 10.284], [4.608, 1.968, 11.681], [0.695, 8.307, 16.385], [8.545, 7.534, 8.255], [7.998, 5.671, 21.772], [3.142, 1.948, 16.31], [2.746, 6.79, 22.068], [2.723, 7.196, 20.023], [6.88, 2.159, 13.149], [9.748, 1.539, 22.07], [5.726, 4.888, 14.058], [7.996, 8.197, 21.58], [3.403, 9.994, 16.164], [4.496, 4.206, 23.168], [4.488, 2.95, 21.585], [6.247, 8.163, 23.531], [2.746, 1.541, 22.07], [4.392, 10.531, 18.431], [6.248, 6.789, 22.063], [4.496, 9.456, 23.166], [2.749, 5.356, 23.598], [8.092, 1.804, 17.873], [7.994, 9.76, 17.74], [0.994, 8.197, 21.582], [7.95, 8.438, 19.43], [2.552, 0.531, 17.704], [4.399, 3.281, 19.522], [6.25, 5.355, 23.592], [0.995, 2.947, 21.587], [2.842, 1.808, 19.887], [6.267, 0.621, 18.203], [6.248, 1.539, 22.068], [9.748, 2.912, 23.54], [2.744, 8.163, 23.538], [6.247, 0.103, 23.595], [2.748, 0.105, 23.596], [4.496, 0.424, 21.776], [7.996, 2.947, 21.584], [4.025, 7.758, 17.803], [7.9, 8.721, 15.721], [7.993, 3.117, 19.448], [9.691, 0.511, 18.22], [4.265, 8.713, 19.505], [5.221, 2.503, 17.918], [7.919, 7.113, 17.876], [0.997, 9.452, 23.167], [7.998, 9.451, 23.165], [9.748, 0.102, 23.597], [2.719, 4.208, 19.036], [9.801, 9.517, 19.536], [6.146, 4.365, 19.809], [9.579, 5.832, 17.997], [9.713, 6.956, 19.876], [7.998, 0.422, 21.778], [1.163, 3.067, 19.477], [7.503, 1.612, 14.924], [9.746, 8.16, 23.534], [1.035, 8.169, 19.52], [0.732, 7.229, 17.669], [7.999, 4.205, 23.165], [6.424, 1.734, 19.946], [9.746, 5.354, 23.594], [6.267, 9.555, 19.584], [0.998, 4.204, 23.171], [7.884, 4.651, 18.118], [6.246, 2.914, 23.536], [6.215, 7.076, 19.891], [0.998, 0.42, 21.777], [0.999, 5.669, 21.778], [2.746, 2.914, 23.542], [9.749, 6.788, 22.065], [4.488, 8.199, 21.582], [9.663, 1.765, 19.926], [4.496, 5.673, 21.777], [4.38, 7.355, 14.52], [0.675, 4.494, 12.833], [7.333, 3.452, 15.686], [9.702, 5.101, 16.11], [8.31, 4.902, 15.038], [5.187, 5.375, 17.363], [9.751, 8.036, 15.765], [0.748, 9.796, 17.155], [5.849, 1.022, 15.785], [9.839, 6.712, 10.302], [4.197, 8.329, 16.13], [6.037, 4.3, 11.398], [2.103, 8.722, 13.185], [4.922, 3.623, 16.086], [0.865, 1.734, 17.984], [6.412, 5.748, 18.541], [10.078, 4.27, 19.16], [5.592, 3.361, 12.917], [4.006, 0.924, 14.947], [8.712, 4.32, 13.336], [3.514, 10.397, 13.601], [1.87, 8.134, 15.32], [2.343, 9.642, 19.328], [5.95, 6.758, 13.932], [8.597, 0.071, 15.362]]}, "notes_on_the_results": {"known_limit": "Where our DFT code holds a lanthanide's 4f shell in the core, it uses pslibrary's PAW files with an added f projector. That projector was set by agreement with VASP, so a repeat in VASP isn't wholly independent. "}, "run_times": ["melt and quench of 2 cells with the learned potential PET-MAD, 64 runs (167 atoms): 2,082 to 5,155 s each on 4 vCPUs (AMD EPYC, Intel Xeon).", "r²SCAN relaxation in our DFT code, 128 runs (167 atoms): 120 to 1,335 s each on 16 vCPUs (AMD EPYC, Intel Xeon).", "HSE06 single point in our DFT code, 4 runs (167 atoms): 457 to 1,070 s each on 16 vCPUs (AMD EPYC, Intel Xeon)."]}